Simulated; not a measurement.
{"formula": "Sr2ZnAs2", "space_group": "Ibam", "property": "orbital make-up of the electronic states", "method": {"name": "r²SCAN+rVV10, with Löwdin's projections of the states", "program": "our DFT code", "known_error": "In our tests on 61 crystals, our DFT code and VASP agreed within 0.05 eV on a centre and 1 point on a share nine times in ten, but another choice of orbitals often changes a share by 10 to 60% of itself, and typically moves a centre by 0.1 eV, or by 0.3 for an early metal's d and 0.7 for a metal's p."}, "notes": ["Our DFT code projects the states on free atoms' orbitals, made orthogonal by Löwdin's method, and our own script averages over energy, so counts and shares are approximate.", "A shell's centre is the mean energy of the middle 80% of its filled states, over all its element's atoms, and its marks are the means around their 10% and 90% points. Its count includes its share of the bonds, so a formally empty shell has one too.", "In our tests against measurement (in arXiv:1505.05245 and arXiv:2007.11150), r²SCAN put the d states of Zn and Cd 1.6 to 3.2 eV too high.", "Energies are from the valence-band top, and states are counted down to −17 eV. A shell may have gaps between its marks, so its centre is a mean and needn't be a level. Weight in a distant band can pull a mark far out, and the centre too.", "The shares of the highest filled and the lowest empty state are means over any states that are degenerate with them. Those within 0.3 eV can differ, since a flatter band nearby can outweigh that state.", "The rest of the states lies in shells that aren't named, such as most elements' outer s, or in no orbital, as between the atoms. Most metals' empty p shells aren't projected on, so their neighbours' counts and shares take in part of that weight.", "The empty d shell of Sr is projected on for the shares, and not for the counts.", "The d shell of Sr is wide enough to take in part of the neighbours' states, so its weight in the filled states can be too high."], "caution": "The crystal's structure or ground state is in some doubt; see the notes after the results.", "structure": {"cell": {"a": 6.569, "b": 12.768, "c": 6.334}, "sites": [["Sr", "8j", 0.1949, 0.3605, 0], ["Zn", "4a", 0, 0, 0.25], ["As", "8j", 0.2118, 0.1131, 0]], "relaxed_in": "r²SCAN+rVV10", "starting_structure": "a guess, made by putting other elements into another crystal's structure, and relaxing or resizing it with learned potentials"}, "values": {"filled_shells": {"Zn 3d": {"electrons_per_atom": 10.0, "centre_eV": -7.23, "lower_mark_eV": -7.4, "upper_mark_eV": -7.1}, "As 4s": {"electrons_per_atom": 1.8, "centre_eV": -10.17, "lower_mark_eV": -10.8, "upper_mark_eV": -7.3}, "As 4p": {"electrons_per_atom": 4.9, "centre_eV": -1.83, "lower_mark_eV": -4.0, "upper_mark_eV": -0.6}}, "shares_within_0.3_eV_of_the_valence_band_top_percent": {"As 4p": 86, "Sr 4d": 9, "Zn 3d": 2, "As 4s": 1, "the rest": 2}, "shares_within_0.3_eV_of_the_conduction_band_bottom_percent": {"Sr 4d": 58, "As 4p": 21, "the rest": 21}, "shares_of_the_highest_filled_state_percent": {"As 4p": 92, "Sr 4d": 3, "Zn 3d": 2, "As 4s": 1, "the rest": 2}, "shares_of_the_lowest_empty_state_percent": {"Sr 4d": 62, "As 4p": 23, "the rest": 14}}, "ground_state": {"method": "r²SCAN+rVV10", "program": "our DFT code", "energy_above_hull_meV_per_atom": 0, "magnetic_order": "none"}, "notes_on_the_results": {"notes": ["The remaining notes are on the crystal's structure and ground state.", "At its size, the gap in r²SCAN+rVV10 is typically 20 to 40% too narrow, by our tests, and can be under half the real one."]}, "run_times": {"this_property": ["Our DFT code, r²SCAN+rVV10 single point with density of states, 2 runs (10 atoms, 5×5×5 k-mesh, 10×10×10 k-mesh for the density of states): 30 to 33 s each on 16 vCPUs (AMD EPYC).", "Of these, the runs added for the analysis of the shells (methods run: r²SCAN+rVV10) used 8.0 vCPU-minutes.", "Of these, the runs added for the analysis of the band edges (methods run: r²SCAN+rVV10) used 8.8 vCPU-minutes.", "A calculation may also rest on runs that weren't added for it."]}}